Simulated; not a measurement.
{"formula": "MgCr2SnSe6", "space_group": "R3", "property": "electric field gradients and quadrupole couplings", "method": {"name": "r²SCAN", "program": "dft", "known_error": "In our tests on 74 crystals, none a known magnet or with a U, 83 quadrupole couplings lay typically 10% from the measured ones, but small ones can be far off, and in four salts with nearly degenerate d orbitals Fe's Mössbauer splittings were mostly 1.6 to 3 times too large."}, "notes": ["The gradients are for atoms at rest. Vzz is the tensor's principal value of largest size. A coupling is the size of eQVzz/h, for the isotope's tabulated quadrupole moment Q (Stone, IAEA, INDC(NDS)-0833, 2021). A site's number counts its element's sites in the structure's order.", "Spin–orbit coupling is left out, which can move the gradients at and beside Sn. In our tests it moved some heavy elements' by next to nothing, and Bi's in Bi₂Se₃ by over half.", "The gradients are those of the magnetic state, whose order, uneven filling of the orbitals or slight distortion can give a site a gradient or an asymmetry that the structure's symmetry forbids. Where it makes a site's atoms differ, the largest is given. An NQR line leaves out the hyperfine field of that order, which would split it.", "The remaining notes are on the crystal's structure and ground state.", "With spin–orbit coupling a gap in r²SCAN is usually too narrow, so it needn't be nearer the real one than the gap without.", "r²SCAN can choose the wrong magnetic order, or give one to a crystal that really has none."], "caution": "The crystal's structure or ground state is in some doubt; see the notes after the results.", "structure": {"cell": {"a": 6.59, "c": 17.684}, "sites": [["Mg", "3a", 0, 0, 0], ["Cr", "3a", 0, 0, 0.2018], ["Cr", "3a", 0, 0, 0.7013], ["Sn", "3a", 0, 0, 0.5048], ["Se", "9b", 0.0403, 0.3481, 0.2746], ["Se", "9b", 0.0426, 0.6879, 0.7731]], "relaxed_in": "r²SCAN", "starting_structure": "a calculated one from the Alexandria database"}, "values": {"sites": {"Mg": {"Vzz_1e21_V_per_m2": 0.42, "asymmetry": 0.0, "Vzz_axis": "along c", "isotope": "25Mg", "quadrupole_coupling_size_MHz": 2.01, "highest_NQR_line_MHz": 0.602}, "Cr1": {"Vzz_1e21_V_per_m2": 0.051, "asymmetry": 0.0, "isotope": "53Cr", "quadrupole_coupling_size_MHz": 0.186, "highest_NQR_line_MHz": 0.093}, "Cr2": {"Vzz_1e21_V_per_m2": 0.011, "asymmetry": 0.0, "isotope": "53Cr", "quadrupole_coupling_size_MHz": 0.04, "highest_NQR_line_MHz": 0.02}, "Sn": {"Vzz_1e21_V_per_m2": 2.3, "asymmetry": 0.0}, "Se1": {"Vzz_1e21_V_per_m2": -12.4, "asymmetry": 0.08}, "Se2": {"Vzz_1e21_V_per_m2": -20.7, "asymmetry": 0.64}}}, "ground_state": {"method": "r²SCAN", "program": "dft", "energy_above_hull_meV_per_atom": 82, "magnetic_order": "ferromagnetic"}, "notes_on_the_results": {"notes": ["The remaining notes are on the crystal's structure and ground state.", "Without a U, the gap in r²SCAN of a compound with moments on an open d shell can be several times too narrow."]}, "run_times": {"this_property": ["r²SCAN single point with electric field gradients (10 atoms, 256 k-points, spin-polarised): 29 s on 16 vCPUs (AMD EPYC)."]}}